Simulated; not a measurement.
{"step": "AlH(CH3)Cl* → AlHCl* + CH3*", "face": "Ni₂Al₃(10-11)", "about": "Part of a network of reactions for the thermal atomic layer deposition of Ni2Al3 on itself. The slab was cut from the crystal at rev-vdW-DF2's lattice (a = 4.023, c = 4.895 Å), and is 8.5 Å thick, with its lowest 56% of atoms held and Al outermost. In rev-vdW-DF2 it had the lowest surface energy of 27 endings of 9 low-index faces that aren't polar, each in its smallest cell, at chemical potentials midway between those of the film's equilibria with its two neighbouring solids. In rev-vdW-DF2's tests of this slab with Cl, CO and an adatom, a finer k-mesh than the energies' moved an energy of adsorption by up to 0.01 eV (0.9%), a wider cell (where the site was the same) by 0.01 eV (0.9%), and more held layers by 0.04 eV (2.9%), where the percentages are of those energies' mean size.", "method": "Plane-wave PAW DFT in our DFT code. rev-vdW-DF2 made the structures and vibrations, from starts that learned potentials proposed, and r²SCAN+rVV10, optB88-vdW and RPBE are single points on those structures. optB88-vdW is close kin to rev-vdW-DF2, so their agreement shows little, and RPBE has no dispersion, so it binds large fragments too weakly. A star marks what is adsorbed. Each fragment is alone in its cell on a clean face, where a film that grows is crowded and rough. Energies are electronic, with no zero-point energy unless they say so. The slab is Al60Ni30, with its lowest 50 atoms held, in a cell of 1.21 nm² by 27.5 Å, with a dipole correction. Its k-mesh is 2×2 shifted for structures and 3×3 for energies, which are extrapolated from a Gaussian smearing of 0.2 eV. Each energy had a search for lower electronic states. rev-vdW-DF2's also tested for a magnet, and the other methods have spin only where it found one. Wavenumbers are with the slab held still, so by the reduced mass the stretch of a bond to one of its atoms is too low, by up to about half where that atom is much the lighter. Reactants and products are each at their lowest found, and apart, from runs that aren't among those timed here. Free molecules and solids were relaxed in rev-vdW-DF2 too, in cells and meshes of their own, and each method has one cutoff for them and the slab. Atoms count as bonded within 1.22 times the sum of their covalent radii plus 0.1 Å, and hollows of different stacking aren't told apart.", "search": "The learned potential PET-MAD began 18 scans and 40 guesses with the bonds half made, and refined the lowest, which it also tried at 24 other places. Another learned potential climbed from 32 copies of the lowest tops. DFT tried 4 of the lowest paths, and a lower one may exist. Moves between sites and conformers are taken to be faster than the step. One calculator jumped between all these structures, which is the likely cause of any warning on its trajectory's energy.", "known_errors": ["Against 15 barriers of small molecules on Ru, Rh, Ir and NiAl, derived from measurements (three are those of functionals that match molecular beams, one of them RPBE), the mean absolute error was 0.41 eV (46% of the mean size) in rev-vdW-DF2, 0.50 (55%) in r²SCAN+rVV10, 0.35 (39%) in optB88-vdW and 0.16 (18%) in RPBE. On average rev-vdW-DF2 put the 7 from the gas 0.56 eV (77%) too low, the 5 splittings on the surface 0.29 eV (31%) too low and the 3 recombinations 0.28 eV (22%) too high. In rev-vdW-DF2, 29 differences between them of over 0.2 eV (0.87 on average) were 58% off, and 86% had the right sign. So rev-vdW-DF2 missed our pass mark (0.2 eV and 25%, with differences under 50% off and 85% right in sign). RPBE met it. Trends between faces are barely tested. No measured case had a halogen, a precursor or a large ligand, or was on Mo or a silicide.", "In all 26 whole reactions that were checked against tabulated enthalpies (of metal halides, carbonyls and RuO₄), all four methods put the way from the gaseous precursor to the film too far uphill, by a mean 1.6 to 1.9 eV a molecule (47% to 57% of the mean size). Their spread doesn't show this error, and how it's shared among the steps is unknown.", "A random 162 steps were searched again on PET-MAD alone, about three times as hard and from another seed. In rev-vdW-DF2 its top was over 0.1 eV lower (about 14% of a typical barrier) in 24, and that much higher in 11. Only 10 of the lower ones were converged saddles that lead to the products, and those were at most 0.5 eV lower.", "As a test of the program alone, VASP made r²SCAN+rVV10 single points on the same structures for 1099 steps of smaller fragments without spin. Its barriers differed from our DFT code's by a mean 0.004 eV (0.6% of their mean size), and by at most 0.03."], "outcome": "The top is a saddle that was converged on DFT's forces, with a negative curvature along its mode. DFT relaxations from its two sides gave the structures before and after it. Those could stop at 0.05 eV/Å, so either may be a shelf and no true minimum.", "top_above_the_reactants_eV": {"rev-vdW-DF2": 0.85, "r²SCAN+rVV10": 0.89, "optB88-vdW": 0.86, "RPBE": 1.03, "range": "0.18 eV, 20% of their mean size (0.04 eV without RPBE)"}, "top_above_the_free_molecule_eV": {"rev-vdW-DF2": -1.44, "r²SCAN+rVV10": -1.55, "optB88-vdW": -1.49, "RPBE": -0.7, "range": "0.85 eV, 66% of their mean size (0.11 eV without RPBE)", "signs": "agree"}, "reaction_energy_eV": {"rev-vdW-DF2": 0.11, "r²SCAN+rVV10": 0.07, "optB88-vdW": 0.13, "RPBE": -0.01, "range": "0.14 eV, of values near zero (0.06 eV without RPBE)", "signs": "too near zero to tell"}, "rates": {"about": "By transition-state theory, at kT/h over the highest in free energy of the top and the two sides, with no tunnelling, diffusion or count of equivalent paths. Where two fragments meet, a constant is per site, and is to be multiplied by both coverages. The adsorbate's atoms vibrate harmonically on a rigid slab, with imaginary modes and those under 50 cm⁻¹ raised to that, which understates the entropy of what is loosely bound.", "°C": [200, 300, 400], "forward": {"rev-vdW-DF2_zero_point_change_to_the_top_eV": -0.04, "rev-vdW-DF2_prefactor_over_the_top_at_300_°C_per_s": "2.6e+12", "log10_rate_constant_per_s": {"rev-vdW-DF2": [3.8, 5.3, 6.4], "r²SCAN+rVV10": [3.4, 5.0, 6.1], "optB88-vdW": [3.7, 5.2, 6.3], "RPBE": [1.8, 3.7, 5.1], "range": [2.0, 1.6, 1.3], "range_without_RPBE": [0.4, 0.3, 0.3]}}, "backward": {"rev-vdW-DF2_zero_point_change_to_the_top_eV": -0.03, "rev-vdW-DF2_prefactor_over_the_top_at_300_°C_per_s": "6.7e+11", "log10_rate_constant_per_s": {"rev-vdW-DF2": [4.2, 5.5, 6.5], "r²SCAN+rVV10": [3.4, 4.9, 5.9], "optB88-vdW": [4.3, 5.7, 6.6], "RPBE": [1.0, 2.9, 4.3], "range": [3.3, 2.8, 2.3], "range_without_RPBE": [0.9, 0.8, 0.7]}}, "from_the_gas": {"about": "Of an ideal gas that is trapped at every collision, and then either leaves or takes this step, on 15 sites a nm².", "collisions_per_site_and_s_at_10_Pa": [9100.0, 8300.0, 7600.0], "log10_chance_per_collision": {"rev-vdW-DF2": [0.0, 0.0, 0.0], "r²SCAN+rVV10": [0.0, 0.0, 0.0], "optB88-vdW": [0.0, 0.0, 0.0], "RPBE": [0.0, -0.1, -0.3], "range": [0.0, 0.1, 0.3], "range_without_RPBE": [0.0, 0.0, 0.0]}}}, "in_rev-vdW-DF2": {"apart": {"AlH(CH3)Cl*": "Al to 2 Al; Cl to 1 Al; H to 1 Al", "AlHCl*": "Al to 4 Al; H to 1 Al", "CH3*": "C to 1 Al"}, "along_the_path": {"before": {"eV_against_the_top_on_the_structures_mesh": -0.1, "parting_Al1–C2_Å": 2.14, "bonded": "Al to 2 Al; C to 1 Al; Cl to 1 Al"}, "top": {"eV_against_the_top_on_the_structures_mesh": 0.0, "parting_Al1–C2_Å": 2.79, "bonded": "Al to 1 Al; C to 1 Al; Cl to 1 Al"}, "after": {"eV_against_the_top_on_the_structures_mesh": -0.37, "parting_Al1–C2_Å": 4.59, "bonded": "Al to 4 Al; C to 1 Al; Cl to 1 Al"}}, "at_the_top": {"bonds_to_the_slab_Å": {"Al1–Al(s)": [2.51], "C2–Al(s)": [2.03], "Cl6–Al(s)": [2.42]}, "own_bonds_Å": {"C2–H3": 1.1, "C2–H4": 1.11, "C2–H5": 1.11, "Al1–Cl6": 2.33, "Al1–H7": 1.6}, "bader_charge_e": -1.4, "bader_charges_e": {"Al1": 0.96, "C2": -0.74, "H3": -0.01, "H4": 0.0, "H5": -0.03, "Cl6": -0.89, "H7": -0.69}, "work_function_eV": {"clean": 3.87, "with_it": 4.08}, "largest_move_of_a_slab_atom_Å": 0.38, "wavenumbers_cm-1": "45i 69 87 124 138 154 162 237 306 411 441 523 533 617 1168 1391 1403 1829 2872 2917 2964", "structure_Å": "Al1 0.00 0.00 2.43; C2 1.03 -2.59 2.29; H3 1.75 -1.98 2.87; H4 1.31 -3.64 2.49; H5 0.03 -2.50 2.77; Cl6 -2.24 -0.66 2.46; H7 0.37 0.22 3.97; Al(s) 0.51 0.35 -0.01; Al(s) 1.11 -2.36 0.28; Al(s) -2.22 -0.23 0.07"}}, "notes": ["No barrier was sought between the gas and its adsorbed state."], "run_times": ["a search for a fragment's poses with the learned potential PET-MAD (97 atoms): 391 s on 16 vCPUs (AMD EPYC).", "a search for a step's saddles with the learned potential PET-MAD (97 atoms): 2,016 s on 16 vCPUs (AMD EPYC).", "rev-vdW-DF2 search for a saddle and its ends in our DFT code, with the learned potential PET-MAD choosing the steps, 2 runs (97 atoms): 742 to 751 s each on 16 vCPUs (AMD EPYC).", "rev-vdW-DF2 relaxation of a slab in our DFT code (90 atoms): 31 s on 16 vCPUs (AMD EPYC).", "rev-vdW-DF2 single point on a slab in our DFT code, with a search for lower electronic states, 3 runs (90 to 97 atoms): 22 to 587 s each on 16 vCPUs (AMD EPYC, Intel Xeon).", "r²SCAN+rVV10 single point on a slab in our DFT code, with a search for lower electronic states, 2 runs (90 to 97 atoms): 196 to 209 s each on 16 vCPUs (AMD EPYC, Intel Xeon).", "optB88-vdW single point on a slab in our DFT code, with a search for lower electronic states, 2 runs (90 to 97 atoms): 98 to 123 s each on 16 vCPUs (AMD EPYC, Intel Xeon).", "RPBE single point on a slab in our DFT code, with a search for lower electronic states, 2 runs (90 to 97 atoms): 115 to 205 s each on 16 vCPUs (Intel Xeon).", "searches for saddles and their ends with a learned potential, and not DFT (97 atoms): 10 s on one shared H100.", "rev-vdW-DF2 force constants of an adsorbate by finite differences in our DFT code, 2 runs (97 atoms): 261 to 363 s each on 16 vCPUs (AMD EPYC)."]}